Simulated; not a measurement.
{"formula": "Ca2PtScO6", "space_group": "P2_1/c", "property": "plasma frequency and Fermi velocity", "method": {"name": "r²SCAN", "program": "The DFT code and BoltzTraP2 26.3.1", "known_error": "In our tests on 28 metals, its plasma frequencies missed the measured ones by 13% in the median and were mostly too high, most of all in the magnets Fe and FeSn, at 1.7 and 2.6 times the measured."}, "notes": ["BoltzTraP2 interpolated the bands from 638 irreducible k-points. The sums over the Fermi surface are at 300 K, without spin–orbit coupling. The plasma frequency is Drude's, unscreened. All electrons are taken to have one mean free path λ, which isn't calculated. Correlations that make electrons heavier are left out.", "These are the figures of the magnetic order that is given, and can change much with that order.", "The remaining notes are on the crystal's structure and ground state.", "Without a U, r²SCAN can turn an insulating oxide or halide with moments into a metal.", "r²SCAN can give a metal moments that are too large, or that the real one lacks, and can choose the wrong order."], "caution": "The crystal's structure or ground state is in some doubt; see the notes after the results.", "values": {"plasma_frequency_eV": 1.19, "rms_fermi_velocity_1e5_m_per_s": 1.22, "resistivity_times_mean_free_path_1e-16_ohm_m2": 46.6, "lowest_plasma_frequency_eV": 1.05, "highest_plasma_frequency_eV": 1.31, "resistivity_times_mean_free_path_along_best_axis_1e-16_ohm_m2": 42.0, "resistivity_times_mean_free_path_along_worst_axis_1e-16_ohm_m2": 55.6, "spin_polarisation_of_current_percent": -99}, "structure": {"cell": {"a": 5.45, "b": 5.619, "c": 9.486, "beta": 124.8}, "sites": [["Ca", "4e", 0.2362, 0.0551, 0.7501], ["Pt", "2a", 0, 0, 0], ["Sc", "2d", 0.5, 0, 0.5], ["O", "4e", 0.1414, 0.2094, 0.4497], ["O", "4e", 0.2432, 0.6979, 0.4502], ["O", "4e", 0.3387, 0.0307, 0.2434]], "relaxed_in": "r²SCAN", "starting_structure": "a calculated one from the Alexandria database"}, "ground_state": {"method": "r²SCAN", "program": "dft", "energy_above_hull_meV_per_atom": 17, "magnetic_order": "ferromagnetic"}, "notes_on_the_results": {"notes": ["The plasma frequency is 1.31 eV along b, 1.20 at 15° from a and 1.05 at 15° from the normal to the ab plane, with a root mean square of 1.19.", "The resistivity times λ is 42.0 × 10⁻¹⁶ Ω m² along b, 44.3 at 13° from a and 55.6 at 13° from the normal to the ab plane, with a harmonic mean of 46.6.", "The mean plasma frequency is 0.08 eV for the majority spin and 1.19 eV for the minority spin, which add in squares. In these sums the two spins have 0.01 and 0.43 states per eV and atom, with root-mean-square velocities of 0.67 and 1.22 × 10⁵ m/s. With one relaxation time, the current's spin polarisation is 99%, in favour of the minority spin.", "The remaining notes are on the crystal's structure and ground state.", "The moments vanish in a run with spin–orbit coupling, so the magnetic order that is given may exist only without it."]}, "run_times": {"this_property": ["r²SCAN single point with band energies, 6 runs (20 atoms, 504 k-points, spin-polarised): from 52 s (bands at 92 k-points) to 87 s (bands at 320 k-points) on 16 vCPUs (AMD EPYC), summing to 6.9 min.", "BoltzTraP2, band interpolation and Boltzmann transport, 3 runs (20 atoms, 10 bands): from 3 s (92 irreducible k-points) to 5 s (638 irreducible k-points) on 4 vCPUs, summing to 12 s.", "Together these used 1.9 vCPU-hours."]}}